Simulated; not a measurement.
{"material": "amorphous Zr₉₀Al₁₀ oxynitride with 35% N", "family": "amorphous high-κ oxides", "design": {"base": "Zr", "second": "Al", "second_percent": 10, "third": null, "third_percent": 0, "fourth": null, "fourth_percent": 0, "nitrogen": 35}, "nominal_atomic_percent": {"Al": 3.76, "N": 21.84, "O": 40.56, "Zr": 33.84}, "method": "One cell of this glass, which learned potentials quenched from the melt and DFT then relaxed. One cell's values scatter about the glass's. Springs kept the hot anions from pairing. So fast a quench leaves more disorder than a real glass has, and the composition may really crystallise or unmix. VASP then calculated the cells in r²SCAN+rVV10 at one k-point, without spin. A cell counts as relaxed if no force is over 0.15 eV/Å. A learned potential proposes how the ions follow a strain or a field, and directions in which it slides are pinned. That can leave one cell's modulus a fifth too high. The moduli are Voigt's averages, an upper bound. Neighbours are counted within 1.32 times the cation's usual distance to its three nearest anions, and their means are over the cations. The mean bond length averages each kind of bond's median. The formation energy is from the elements' crystals and molecules, whose runs had their own cutoff and k-meshes, with no correction. The electrons' responses are plain r²SCAN's. The spectrum is of independent electrons on a finer mesh, with the empty bands raised by HSE06's shift. Tauc's line is fitted where α is 30,000 to 200,000 per cm, and no gap is given where it ends well below the cells' lowest transitions. The index is at 633 nm, from ε∞ in a finite field, with that spectrum's dispersion.", "check_against_measurements": {"summary": "Against measurements on dense films and bulk glasses of oxides and oxynitrides, this method's mean error, and its root-mean-square error in a change, were: density 1% low and 5% (45 cases); Young's modulus 18% low and 21% (29 cases); index 1% high and 3% (34 cases); dielectric constant κ 3% low and 37% (76 cases); Tauc gap 13% low and 23% (31 cases, and 1 with no value). Over amorphous materials of all sorts, they were 1% high and 2% for 50 bond lengths, and 1% high and 13% for 53 coordination numbers. No formation energy or thermal conductivity was compared.", "properties": {"density": {"bar": "met", "least_change_taken_as_resolved": "12%"}, "Young's modulus": {"bar": "missed, with an error in a change of 21% (23% among films), against a bar of 11% and 64% for predicting no change", "least_change_taken_as_resolved": "26%"}, "refractive index": {"bar": "missed, with an error in a change of 4.1% among films, against a bar of 3.5% and 19% for predicting no change", "least_change_taken_as_resolved": "7%"}, "dielectric constant κ": {"bar": "missed, with an error in a change of 37% (45% among films), against a bar of 15% and 90% for predicting no change", "least_change_taken_as_resolved": "57%"}, "Tauc gap": {"bar": "missed, with an error in a change of 23%, against a bar of 9% and 39% for predicting no change", "least_change_taken_as_resolved": "26%"}, "mean bond length": {"bar": "missed, with an error in a change of 2.7% among films, against a bar of 2% and 22% for predicting no change", "least_change_taken_as_resolved": "4%"}, "mean coordination number": {"bar": "missed, with an error in a change of 13% (15% among films), against a bar of 10% and 69% for predicting no change", "least_change_taken_as_resolved": "17%"}}}, "known_limit": "In the comparison with measurements, five of nine films with much La or Zr had a calculated κ of 1.6 to 1.8 times the measured one, though two of LaLuO₃ had a third too little. So a rise in κ that comes from adding either may not be real.", "atoms_in_the_cell": {"Al": 4, "N": 22, "O": 41, "Zr": 34}, "density_g_per_cm3": 5.626, "youngs_modulus_gpa": 172.906, "mean_coordination": 6.158, "mean_bond_length_angstrom": 2.145, "formation_energy_ev_per_atom": -2.89, "static_dielectric_constant": 32.909, "refractive_index": 2.512, "tauc_gap_ev": 3.21, "bulk_modulus_gpa": 161.461, "shear_modulus_gpa": 65.419, "electronic_dielectric_constant": 5.902, "hse06_gap_between_levels_at_gamma_ev": 3.393, "failures": [], "structure_from_the_learned_potential": {"cubic_cell_side_angstrom": 10.713, "positions_angstrom": {"Al": [[9.503, 3.977, 0.711], [6.326, 1.022, 5.673], [0.85, 2.184, 1.483], [1.613, 4.242, 5.857]], "N": [[4.808, 3.094, 3.499], [0.545, 7.27, 7.369], [1.898, 10.506, 4.937], [7.529, 7.653, 2.438], [5.706, 2.082, 1.156], [5.273, 10.173, 9.413], [8.293, 9.061, 8.232], [4.048, 6.215, 8.146], [6.039, 9.652, 1.388], [7.776, 6.74, 5.963], [3.31, 1.326, 9.826], [3.194, 7.951, 5.583], [0.546, 1.088, 0.06], [0.152, 10.029, 7.946], [3.194, 4.504, 10.309], [9.261, 6.102, 3.72], [0.373, 3.905, 10.351], [2.57, 2.671, 5.293], [5.906, 8.523, 4.515], [3.361, 8.166, 2.806], [8.333, 0.582, 10.049], [2.556, 2.834, 1.667]], "O": [[0.445, 2.114, 8.123], [1.333, 6.662, 10.442], [6.0, 4.546, 10.709], [4.005, 0.261, 2.872], [5.765, 5.223, 5.407], [3.165, 5.301, 5.508], [9.263, 6.183, 8.915], [8.57, 2.697, 7.518], [5.676, 5.72, 2.454], [0.624, 8.188, 4.792], [0.172, 9.032, 2.176], [0.165, 3.099, 5.479], [3.844, 7.432, 0.273], [7.477, 0.164, 6.602], [0.915, 6.617, 2.245], [6.783, 0.819, 3.993], [2.564, 0.272, 7.538], [3.685, 3.103, 7.788], [6.687, 5.113, 8.189], [5.591, 8.266, 7.37], [8.963, 10.646, 2.547], [5.875, 2.422, 8.902], [6.336, 7.466, 10.197], [8.901, 8.513, 0.203], [0.75, 5.447, 4.827], [10.051, 0.593, 5.682], [3.047, 5.329, 2.538], [9.474, 4.912, 6.495], [8.98, 5.679, 0.885], [10.69, 3.743, 2.169], [1.352, 4.527, 7.669], [7.845, 3.909, 4.266], [2.612, 8.531, 8.583], [4.765, 0.321, 5.999], [6.161, 2.71, 6.13], [8.518, 3.835, 9.875], [0.533, 9.092, 10.395], [8.843, 8.993, 4.779], [2.806, 9.914, 0.504], [0.732, 1.169, 2.94], [8.275, 2.931, 1.552]], "Zr": [[9.123, 0.473, 7.791], [3.991, 9.524, 4.415], [2.297, 6.719, 3.983], [4.82, 4.372, 8.991], [1.173, 1.331, 6.246], [1.998, 6.293, 8.575], [7.185, 2.318, 10.413], [7.17, 6.279, 3.942], [10.015, 3.895, 8.314], [2.057, 2.914, 9.433], [2.765, 1.708, 3.446], [10.035, 8.203, 8.895], [7.612, 5.855, 9.957], [4.479, 1.027, 8.151], [4.542, 8.163, 9.158], [7.187, 9.519, 10.092], [9.907, 4.138, 4.078], [6.754, 2.493, 2.931], [9.912, 10.432, 0.736], [4.446, 4.051, 1.588], [1.649, 8.988, 6.644], [4.506, 0.359, 0.753], [7.279, 9.578, 3.127], [7.329, 8.717, 6.327], [4.725, 6.794, 6.264], [1.976, 8.198, 1.101], [4.42, 3.581, 5.409], [7.503, 4.356, 6.494], [10.623, 10.136, 4.057], [9.515, 7.291, 2.007], [1.603, 4.974, 1.039], [1.713, 10.571, 9.486], [5.235, 7.646, 1.762], [9.892, 6.872, 5.629]]}}, "structure_relaxed_by_dft": {"cubic_cell_side_angstrom": 10.72, "positions_angstrom": {"Al": [[9.505, 3.984, 0.715], [6.339, 1.031, 5.681], [0.828, 2.2, 1.483], [1.629, 4.258, 5.858]], "N": [[4.816, 3.082, 3.469], [0.544, 7.278, 7.375], [1.914, 10.537, 4.916], [7.531, 7.667, 2.41], [5.723, 2.087, 1.148], [5.27, 10.17, 9.428], [8.316, 9.068, 8.228], [4.052, 6.213, 8.15], [6.047, 9.645, 1.372], [7.77, 6.739, 5.992], [3.319, 1.299, 9.823], [3.195, 7.968, 5.598], [0.554, 1.1, 0.05], [0.159, 10.021, 7.982], [3.193, 4.519, 10.318], [9.257, 6.117, 3.746], [0.368, 3.901, 10.373], [2.592, 2.674, 5.279], [5.905, 8.477, 4.487], [3.349, 8.174, 2.825], [8.349, 0.576, 10.036], [2.553, 2.822, 1.637]], "O": [[0.49, 2.119, 8.132], [1.321, 6.661, 10.461], [5.998, 4.537, 10.709], [4.026, 0.266, 2.877], [5.772, 5.23, 5.395], [3.171, 5.309, 5.491], [9.275, 6.162, 8.91], [8.6, 2.698, 7.534], [5.669, 5.735, 2.454], [0.617, 8.214, 4.816], [0.143, 9.049, 2.188], [0.202, 3.101, 5.472], [3.839, 7.462, 0.283], [7.483, 0.166, 6.611], [0.924, 6.643, 2.262], [6.782, 0.812, 4.004], [2.575, 0.222, 7.535], [3.653, 3.086, 7.827], [6.688, 5.103, 8.19], [5.591, 8.278, 7.369], [8.947, 10.686, 2.546], [5.884, 2.406, 8.894], [6.342, 7.465, 10.184], [8.914, 8.527, 0.184], [0.745, 5.459, 4.842], [10.085, 0.596, 5.708], [3.041, 5.318, 2.542], [9.482, 4.898, 6.469], [8.977, 5.678, 0.887], [10.698, 3.765, 2.18], [1.35, 4.546, 7.662], [7.86, 3.874, 4.28], [2.605, 8.514, 8.62], [4.78, 0.315, 5.997], [6.151, 2.713, 6.141], [8.531, 3.843, 9.88], [0.538, 9.107, 10.426], [8.829, 9.015, 4.775], [2.789, 9.95, 0.561], [0.711, 1.168, 2.924], [8.296, 2.909, 1.537]], "Zr": [[9.145, 0.475, 7.78], [3.988, 9.535, 4.421], [2.275, 6.73, 3.99], [4.819, 4.359, 8.985], [1.212, 1.342, 6.249], [2.001, 6.293, 8.595], [7.204, 2.321, 10.388], [7.152, 6.329, 3.948], [10.037, 3.912, 8.316], [2.058, 2.893, 9.496], [2.754, 1.698, 3.435], [10.049, 8.202, 8.921], [7.618, 5.851, 9.964], [4.491, 1.02, 8.139], [4.561, 8.159, 9.166], [7.2, 9.53, 10.086], [9.909, 4.142, 4.102], [6.785, 2.475, 2.921], [9.925, 10.461, 0.742], [4.456, 4.063, 1.57], [1.651, 8.989, 6.661], [4.498, 0.368, 0.75], [7.279, 9.598, 3.123], [7.33, 8.726, 6.352], [4.725, 6.796, 6.27], [1.968, 8.219, 1.108], [4.433, 3.589, 5.365], [7.501, 4.367, 6.491], [10.613, 10.149, 4.057], [9.5, 7.287, 2.02], [1.585, 4.998, 1.062], [1.719, 10.565, 9.498], [5.22, 7.66, 1.775], [9.892, 6.878, 5.656]]}}, "run_times": ["melt and quench on the learned potential PET-MAD-S 1.6 (with VASP's single points, to correct its pressure), 6 runs (96 to 101 atoms): 4,256 to 7,794 s each on 4 vCPUs (AMD EPYC, Intel Xeon).", "r²SCAN+rVV10 relaxation in VASP, 6 runs (96 to 101 atoms): 398 to 1,040 s each on 16 vCPUs (AMD EPYC, Intel Xeon).", "r²SCAN response to a field in VASP, 4 runs (96 to 101 atoms): 1,545 to 2,764 s each on 16 vCPUs (AMD EPYC, Intel Xeon).", "r²SCAN+rVV10 force constants in VASP, 4 runs (96 to 101 atoms): 500 to 803 s each on 16 vCPUs (AMD EPYC, Intel Xeon).", "r²SCAN+rVV10 elastic constants in VASP, 6 runs (96 to 101 atoms): 612 to 1,096 s each on 16 vCPUs (AMD EPYC, Intel Xeon).", "HSE06 levels in VASP, 4 runs (96 to 101 atoms): 222 to 673 s each on 16 vCPUs (AMD EPYC, Intel Xeon).", "r²SCAN optical spectrum in VASP, 4 runs (96 to 101 atoms): 769 to 1,023 s each on 16 vCPUs (AMD EPYC)."]}